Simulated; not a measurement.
{"case": "Ru in place of Ni at the interface of NiGe(001) on Ge(001)", "method": "The results below are calculated by density functional theory, and not measured. Each follows the name of its functional. The learned potential PET-MAD relaxed 250 starting structures. From its lowest and undistorted sites, r²SCAN in our DFT code (PAW, 500 eV, Gaussian smearing of 0.1 eV) relaxed 22 to 0.02 eV/Å on a shifted 3×2 k-mesh, and gave the listed sites' values on 5×4. The slab has a dipole correction. Its two ends are held, at the distance that PET-MAD's relaxation or else the clean cell gave, unless r²SCAN's stress across it was over 0.3 GPa and so reset that. HSE06, also in our DFT code, ran on the whole cell at r²SCAN's structures. Its value is its difference from r²SCAN on 2×2, added to r²SCAN's. Taking that on 2×2 with another shift instead moves the energies and shifts that are given by up to 0.01 eV. For 2 of HSE06's sites our DFT code warned that a state with a gap or unpaired electrons might lie lower, which wasn't pursued. Band edges are the bulk crystal's in the same functional, placed in the cell by the potential at its atoms. A site has spin only where a moment is given. Nothing has spin–orbit coupling.", "check_against_measurements": "This method failed its check against measurements: r²SCAN missed 14 segregation and partition energies at silicides and germanides by 0.46 eV (root mean square), against 0.28 eV for guessing zero, though nearly all of those rest on one study each and about half weren't at equilibrium. Its shifts at the lowest site missed 22 measured changes in the effective barrier, mostly at unknown densities of dopant, by 0.26 eV, against 0.29 eV for guessing no change, and had the right sign for only 11 of the 15 that were 0.1 eV or more. No measurement tested the segregation energy from the semiconductor's interior, which site is lowest, the barriers themselves, or any value in HSE06 or at the lower density.", "numerical_checks": "In 24 cases at contacts, r²SCAN single points in VASP came within 0.08 eV of our DFT code's for one segregation energy each and any shift, and a finer k-mesh moved those by up to 0.04 eV. A longer search found no lower site for that energy but for a form of Se in Si that only a dense sheet can take. A slab thinner by a fifth moved four dopants' energies at one contact by up to 0.07 eV from the semiconductor's interior and 0.13 eV from the metal's.", "limits": "This is one ordered interface at 0 K, with one dopant atom in each cell. It has no steps, dislocations, vacancies, clusters or second phases, which can dominate a real sample, and nothing tests whether so much of the dopant would dissolve.", "interface": "Calculated figures here are r²SCAN's, unless another method is named. NiGe (MnP type, space group Pnma, with a = 5.31, b = 3.45 and c = 5.80 Å before straining) is laid with its (001) face on Ge(001), and its [2 1 0] direction along the semiconductor's [0 1 0]. The semiconductor has r²SCAN's own lattice, and the contact is strained to fit it, by +1.7% along that direction and +3.8% across it, with a shear strain of 0.8%. That leaves it under a mean tension of 3.8 GPa, which a relaxed film lacks. That stress lowers a dopant's energy inside the contact by about 0.12 eV for each 5 Å³ that it adds, and does the opposite for one that shrinks the crystal. This orientation was picked because it fits a small cell, and needn't be the one in which a real film grows. The Ge ends in a plane of 5 Ge (a whole one has 6), with 1 bond between those atoms. The next plane has 1 Ni, and the one over it 1 Ge. At the interface, 1 Ni lies off the contact's own sites, and is counted with it. The bonds from the semiconductor to the contact, up to 1.2 times the sum of the covalent radii, are 7 Ge–Ni of 2.35 to 2.53 Å and 5 Ge–Ge of 2.43 to 2.80 Å. The slab has 30 Å of the semiconductor under 17 Å of the contact. The contact's far face is held on the strained crystal's sites, and is bare. Hydrogen closes every bond of the semiconductor's far face. In r²SCAN the Fermi level lies in or close to the valence band, so carriers bend the bands, by 0.06 eV between a depth of 8 Å and where the barrier is read. A test of whether the clean slab would keep a magnetic moment gave no result. The learned potential PET-MAD searched over where each crystal ends and how the two lie, with single atoms of Ni and Ge added or removed, and r²SCAN relaxed 10 of its lowest structures. The lowest of those was taken. Short anneals with that potential then found no lower arrangement of the same atoms. The search may have missed a lower structure, and kept only abrupt ones, so any mixing or further reaction of the two crystals is left out. The structure wasn't compared with a measured one.", "definitions": "The segregation energy is that of the cell with Ru on the lowest site found at the interface, less that with it on the lowest found in one side's interior, both in place of Ni. It is negative where the dopant prefers the interface, which reaches from about 3.7 Å under the boundary to 3.6 Å over it. The boundary is the height at which Ge, below, meets NiGe. The energies in sites count from that lowest site at the interface. Every cell is neutral and has one dopant, so in an interior too the dopants form a sheet. Its carriers can pass to the other side, 1 to 2 nm away, so that reference isn't a bulk crystal's at a set Fermi level. The shift is the doped cell's barrier for electrons less the clean cell's, from the electrostatic potential at the deep atoms of each side, so that it includes any band bending in the first 1 to 2 nm. The barrier for holes changes by as much the other way. A barrier lies between the Fermi level and a band edge of bulk Ge, and is negative where the Fermi level is in that band. Ru was also tried in place of Ge or as an interstitial, with DFT only where the potential put that near the lowest. Sites that replace different atoms are compared at the chemical potentials that the crystals Ge and NiGe set.", "warnings": ["HSE06 had a coarse k-mesh here, on which other contacts' shifts were up to about 0.1 eV off.", "In r²SCAN the fit leaves NiGe under a mean tension of 3.8 GPa, which can move a misfitting dopant's energy there by tenths of an eV from a relaxed film's.", "There is no value at a lower density, so how far the results are from a lone dopant's is untested.", "Some of these results are doubtful; see the notes after them."], "dopant_density_in_1e14_per_cm2": 1.03, "segregation_energy_eV": {"from the interior of NiGe": {"r2SCAN": -0.27, "HSE06": -0.36}}, "electron_barrier_shift_eV": {"r2SCAN": 0.01, "HSE06": 0.02}, "lowest_site_at_the_interface": {"relaxed_in": "r2SCAN", "place": "the fifth atomic layer of NiGe", "sort": "in place of Ni", "height_over_the_boundary_A": 2.3, "neighbours": "6 Ge at 2.40 to 2.56 Å and 4 Ni at 2.76 to 3.01 Å", "replaces_atom": 146}, "barriers_eV": {"r2SCAN": {"clean": {"for electrons": 0.38, "for holes": -0.03}, "doped": {"for electrons": 0.39, "for holes": -0.04}}, "HSE06": {"clean": {"for electrons": 0.73, "for holes": 0.01}, "doped": {"for electrons": 0.75, "for holes": -0.01}}}, "over_all_sorts_of_site_in_r2SCAN": {"lowest_sort": {"at the interface": "in place of Ni", "inside Ge": "in place of Ge", "inside NiGe": "in place of Ni"}, "segregation_energy_eV": {"from the interior of Ge": -1.93, "from the interior of NiGe": -0.27}, "electron_barrier_shift_eV": 0.01}, "sites": [{"relaxed_in": "r2SCAN", "place": "the interior of Ge", "sort": "in place of Ge", "height_over_the_boundary_A": -15.8, "neighbours": "4 Ge at 2.37 Å", "replaces_atom": 58, "counts_as_the_interface": false, "energy_eV": {"r2SCAN": 1.93}}, {"relaxed_in": "r2SCAN", "place": "the fourth atomic layer of NiGe", "sort": "in place of Ni", "height_over_the_boundary_A": 1.9, "neighbours": "7 Ge at 2.38 to 2.78 Å and 3 Ni at 2.79 to 2.94 Å", "replaces_atom": 169, "counts_as_the_interface": true, "energy_eV": {"r2SCAN": 0.27}, "electron_barrier_shift_eV": {"r2SCAN": -0.02}}, {"relaxed_in": "r2SCAN", "place": "the fifth atomic layer of NiGe", "sort": "in place of Ni", "height_over_the_boundary_A": 2.2, "neighbours": "6 Ge at 2.40 to 2.69 Å and 3 Ni at 2.73 to 2.93 Å", "replaces_atom": 162, "moved_off_that_site_A": 0.5, "counts_as_the_interface": true, "energy_eV": {"r2SCAN": 0.23}, "electron_barrier_shift_eV": {"r2SCAN": -0.03}}, {"relaxed_in": "r2SCAN", "place": "the fifth atomic layer of NiGe", "sort": "in place of Ni", "height_over_the_boundary_A": 2.2, "neighbours": "6 Ge at 2.44 to 2.74 Å and 3 Ni at 2.73 to 2.95 Å", "replaces_atom": 162, "moved_off_that_site_A": 0.4, "counts_as_the_interface": true, "energy_eV": {"r2SCAN": 0.26}, "electron_barrier_shift_eV": {"r2SCAN": -0.03}}, {"relaxed_in": "r2SCAN", "place": "the fifth atomic layer of NiGe", "sort": "in place of Ni", "height_over_the_boundary_A": 2.3, "neighbours": "6 Ge at 2.40 to 2.56 Å and 4 Ni at 2.76 to 3.01 Å", "replaces_atom": 146, "counts_as_the_interface": true, "energy_eV": {"r2SCAN": 0.0, "HSE06": 0.0}, "electron_barrier_shift_eV": {"r2SCAN": 0.01, "HSE06": 0.02}}, {"relaxed_in": "r2SCAN", "place": "the interior of NiGe", "sort": "in place of Ni", "height_over_the_boundary_A": 7.5, "neighbours": "6 Ge at 2.39 to 2.52 Å and 4 Ni at 2.81 to 2.83 Å", "replaces_atom": 234, "counts_as_the_interface": false, "energy_eV": {"r2SCAN": 0.29}}, {"relaxed_in": "r2SCAN", "place": "the interior of NiGe", "sort": "in place of Ni", "height_over_the_boundary_A": 8.2, "neighbours": "6 Ge at 2.39 to 2.52 Å and 4 Ni at 2.78 to 2.86 Å", "replaces_atom": 203, "counts_as_the_interface": false, "energy_eV": {"r2SCAN": 0.27, "HSE06": 0.36}}], "change_in_an_electrons_potential_energy": {"about": "In r²SCAN, with the dopant on that lowest site: the median over the other atoms in slices of 4 Å, against the deep atoms of Ge.", "height_over_the_boundary_A": [-29, -26, -21, -18, -14, -10, -6, -2, 2, 6, 10, 14, 17], "eV": [0.0, 0.0, 0.0, 0.0, 0.0, 0.01, 0.01, 0.01, 0.02, 0.0, -0.01, -0.01, -0.01]}, "structures": {"about": "Cartesian positions in Å, both relaxed in r²SCAN. The doped one has the lowest site at the interface, and began from PET-MAD's relaxed structure. Atoms count from 1.", "cell": [[4.013, 8.0261, 0.0], [-8.0261, 8.0261, 0.0], [0.0, 0.0, 61.3944]], "boundary_z": 37.74, "held_atoms": [1, 2, 8, 9, 15, 16, 22, 23, 29, 30, 36, 37, 43, 44, 45, 46, 47, 48, 49, 50, 51, 52, 53, 54, 198, 199, 200, 201, 214, 215, 216, 217, 230, 231, 232, 233, 246, 247, 248, 249, 262, 263, 264, 265], "clean": ["Ge -0.010 2.310 7.882", "Ge -2.016 13.998 9.213", "Ge -6.029 7.983 10.627", "Ge -0.009 12.046 12.042", "Ge -4.022 6.026 13.460", "Ge 1.998 10.033 14.879", "Ge -2.014 4.014 16.298", "Ge -0.009 6.323 7.883", "Ge -6.029 9.985 9.212", "Ge -6.029 11.995 10.627", "Ge -4.022 8.033 12.042", "Ge -4.022 10.040 13.460", "Ge -2.015 6.020 14.878", "Ge -2.014 8.026 16.297", "Ge -0.010 10.336 7.882", "Ge 1.997 5.971 9.213", "Ge 1.997 7.983 10.627", "Ge -4.022 12.046 12.042", "Ge -4.022 14.052 13.460", "Ge -2.015 10.033 14.879", "Ge -2.014 12.040 16.298", "Ge -4.023 6.323 7.883", "Ge 1.997 9.985 9.212", "Ge -2.016 3.969 10.627", "Ge 4.004 8.033 12.042", "Ge -0.009 2.014 13.460", "Ge -2.015 14.046 14.878", "Ge -6.028 8.026 16.297", "Ge -4.023 10.336 7.882", "Ge -2.016 5.972 9.213", "Ge -2.016 7.983 10.627", "Ge -0.009 4.020 12.042", "Ge -0.009 6.026 13.460", "Ge -6.028 10.033 14.879", "Ge 1.999 4.014 16.298", "Ge -4.023 14.349 7.883", "Ge -2.016 9.985 9.213", "Ge -2.016 11.995 10.627", "Ge -0.009 8.033 12.042", "Ge -0.009 10.040 13.460", "Ge 1.998 6.020 14.878", "Ge 1.999 8.026 16.297", "H -0.009 3.816 7.617", "H -0.009 1.657 6.500", "H -0.009 5.671 6.500", "H -0.009 7.829 7.618", "H -0.009 11.842 7.617", "H -0.010 9.683 6.500", "H -4.023 7.829 7.619", "H -4.023 5.671 6.500", "H -4.023 11.842 7.617", "H -4.022 9.683 6.500", "H -4.022 13.697 6.500", "H -4.022 15.855 7.619", "Ge 4.005 8.026 17.717", "Ge -0.008 2.006 19.136", "Ge -2.013 14.047 20.558", "Ge -6.026 8.028 21.979", "Ge -0.006 12.037 23.392", "Ge -4.023 6.017 24.809", "Ge 2.003 10.033 26.246", "Ge -2.017 4.018 27.666", "Ge 4.008 8.020 29.077", "Ge -0.008 4.014 17.718", "Ge -0.007 6.021 19.138", "Ge -6.027 10.032 20.555", "Ge 2.000 4.011 21.974", "Ge -4.019 8.030 23.399", "Ge -4.017 10.037 24.821", "Ge -2.018 6.011 26.226", "Ge -2.010 8.018 27.635", "Ge -0.011 4.024 29.090", "Ge -0.007 8.026 17.716", "Ge -0.007 10.032 19.135", "Ge 2.000 6.021 20.558", "Ge 2.001 8.027 21.979", "Ge -4.018 12.037 23.392", "Ge -4.019 14.041 24.811", "Ge -2.006 10.039 26.237", "Ge -2.008 12.048 27.661", "Ge -0.006 7.999 29.053", "Ge -0.008 12.040 17.718", "Ge -4.020 6.021 19.138", "Ge 1.999 10.032 20.556", "Ge -2.013 4.013 21.973", "Ge 4.007 8.028 23.401", "Ge -0.005 2.011 24.821", "Ge -2.014 14.047 26.232", "Ge -6.029 8.028 27.648", "Ge -0.009 12.045 29.094", "Ge -4.021 8.026 17.716", "Ge -4.020 10.032 19.136", "Ge -2.013 6.022 20.557", "Ge -2.012 8.028 21.979", "Ge -0.007 4.011 23.392", "Ge -0.006 6.014 24.814", "Ge -6.025 10.042 26.243", "Ge 2.004 4.020 27.674", "Ge -4.014 8.033 29.049", "Ge -4.021 12.040 17.718", "Ge -4.020 14.047 19.138", "Ge -2.013 10.031 20.554", "Ge -2.012 12.036 21.973", "Ge -0.005 8.026 23.400", "Ge -0.001 10.035 24.819", "Ge 2.002 6.010 26.231", "Ge 2.007 8.012 27.649", "Ge -4.007 12.050 29.091", "Ge -0.029 2.004 30.486", "Ge -5.980 6.053 31.944", "Ge -6.013 8.086 33.363", "Ge -0.015 12.008 34.835", "Ge -4.318 6.027 36.215", "Ge -1.775 1.861 37.879", "Ge -0.001 6.028 30.527", "Ge -6.032 10.030 31.873", "Ge -6.010 12.011 33.302", "Ge -4.066 8.114 34.875", "Ge -3.799 10.168 36.271", "Ge -2.203 6.168 37.468", "Ge -0.026 9.993 30.462", "Ge 2.022 6.033 31.941", "Ge 2.013 8.049 33.367", "Ge -3.920 12.004 34.624", "Ge -4.042 14.004 36.000", "Ge -1.210 8.295 38.191", "Ge -4.005 6.053 30.491", "Ge 1.957 10.012 31.889", "Ge -2.095 3.999 33.280", "Ge 0.011 0.078 34.796", "Ge 0.062 2.116 36.225", "Ge -2.339 13.780 37.760", "Ge -4.012 10.023 30.482", "Ge -2.023 6.055 31.944", "Ge -2.030 8.030 33.438", "Ge -0.078 3.945 34.606", "Ge -0.122 5.911 36.032", "Ge -5.926 10.801 37.437", "Ge -3.991 14.055 30.525", "Ge -2.008 9.978 31.908", "Ge -1.925 12.002 33.270", "Ge 0.029 8.058 34.825", "Ge 0.100 10.015 36.417", "Ge 1.967 5.280 37.155", "Ni 3.095 8.634 39.692", "Ni -2.247 2.904 40.124", "Ge -6.598 7.987 39.125", "Ge 0.147 2.423 40.828", "Ni -6.157 7.175 42.435", "Ni 0.615 1.540 43.161", "Ge 3.528 7.800 41.950", "Ge -1.731 2.178 43.676", "Ni -3.094 5.468 39.695", "Ni -4.514 8.011 40.343", "Ge -0.934 4.591 39.093", "Ge -2.271 7.292 40.908", "Ni -0.583 3.901 42.495", "Ni -1.793 6.332 43.163", "Ge -2.844 4.540 41.877", "Ge -4.094 7.042 43.650", "Ni -5.825 10.209 39.711", "Ni 1.047 4.676 40.367", "Ge -3.565 9.885 39.184", "Ge -4.652 12.094 40.720", "Ni -2.970 8.851 42.465", "Ni -4.157 11.220 43.079", "Ge -5.332 9.458 41.956", "Ge 1.522 3.786 43.652", "Ni -0.166 7.017 39.842", "Ni -1.299 9.533 40.287", "Ge 2.096 6.549 39.221", "Ge 0.980 8.781 40.874", "Ni 2.642 5.521 42.463", "Ni 1.432 7.948 43.144", "Ge 0.300 6.140 42.010", "Ge -0.908 8.626 43.668", "Ni -2.519 12.136 39.567", "Ni -3.809 14.332 40.331", "Ge -0.286 11.487 39.075", "Ge -5.300 5.755 40.758", "Ni 0.206 10.371 42.417", "Ni -0.932 12.802 43.074", "Ge -2.099 11.117 41.816", "Ge -3.275 13.448 43.619", "Ni -1.884 10.416 37.726", "Ni 3.061 8.699 45.282", "Ni -2.165 3.082 45.933", "Ge -6.627 8.052 44.729", "Ge 0.183 2.424 46.475", "Ni -6.181 7.171 48.081", "Ni 3.070 8.724 50.904", "Ni -2.142 3.105 51.550", "Ni 0.638 1.543 48.737", "Ge -6.627 8.059 50.345", "Ge 3.517 7.818 47.536", "Ge -1.704 2.207 49.292", "Ge 0.184 2.464 52.121", "Ni -6.194 7.193 53.686", "Ni 0.628 1.575 54.348", "Ge 3.508 7.854 53.140", "Ge -1.709 2.236 54.894", "Ni -3.357 5.512 45.270", "Ni -4.542 7.932 45.917", "Ge -1.025 4.827 44.752", "Ge -2.215 7.261 46.469", "Ni -0.576 3.951 48.074", "Ni -3.350 5.516 50.901", "Ni -4.549 7.921 51.549", "Ni -1.767 6.363 48.730", "Ge -1.012 4.848 50.339", "Ge -2.912 4.620 47.529", "Ge -4.103 7.032 49.290", "Ge -2.223 7.279 52.121", "Ni -0.576 3.983 53.686", "Ni -1.780 6.391 54.348", "Ge -2.913 4.644 53.140", "Ge -4.117 7.052 54.894", "Ni -5.758 10.323 45.279", "Ni 1.064 4.686 45.925", "Ge -3.416 9.699 44.712", "Ge -4.613 12.070 46.474", "Ni -2.968 8.778 48.080", "Ni -5.760 10.331 50.900", "Ni 1.063 4.710 51.545", "Ni -4.176 11.183 48.739", "Ge -3.416 9.666 50.344", "Ge -5.306 9.434 47.540", "Ge 1.505 3.814 49.286", "Ge -4.633 12.093 52.121", "Ni -2.984 8.799 53.686", "Ni -4.188 11.206 54.348", "Ge -5.321 9.460 53.140", "Ge 1.501 3.841 54.894", "Ni -0.138 7.110 45.266", "Ni -1.343 9.529 45.934", "Ge 2.203 6.430 44.733", "Ge 0.986 8.853 46.480", "Ni 2.644 5.560 48.079", "Ni -0.140 7.118 50.902", "Ni -1.339 9.524 51.554", "Ni 1.440 7.960 48.741", "Ge 2.201 6.451 50.345", "Ge 0.308 6.215 47.530", "Ge -0.897 8.635 49.294", "Ge 0.986 8.884 52.121", "Ni 2.635 5.588 53.686", "Ni 1.431 7.996 54.348", "Ge 0.297 6.249 53.140", "Ge -0.906 8.657 54.894", "Ni -2.541 11.950 45.259", "Ni -3.741 14.330 45.918", "Ge -0.218 11.276 44.697", "Ge -5.419 5.657 46.475", "Ni 0.235 10.379 48.083", "Ni -2.546 11.936 50.901", "Ni -3.749 14.340 51.548", "Ni -0.966 12.791 48.741", "Ge -0.207 11.271 50.343", "Ge -2.100 11.050 47.533", "Ge -3.305 13.451 49.292", "Ge -5.433 5.674 52.121", "Ni 0.227 10.404 53.686", "Ni -0.977 12.812 54.348", "Ge -2.110 11.065 53.140", "Ge -3.314 13.473 54.894"], "doped": ["Ge -0.010 2.310 7.872", "Ge -2.016 13.998 9.203", "Ge -6.028 7.982 10.615", "Ge -0.008 12.041 12.028", "Ge -4.021 6.021 13.444", "Ge 1.999 10.024 14.862", "Ge -2.013 4.004 16.279", "Ge -0.009 6.323 7.873", "Ge -6.029 9.985 9.202", "Ge -6.028 11.995 10.615", "Ge -4.021 8.029 12.029", "Ge -4.021 10.034 13.445", "Ge -2.014 6.011 14.861", "Ge -2.013 8.016 16.278", "Ge -0.010 10.336 7.872", "Ge 1.997 5.972 9.203", "Ge 1.998 7.982 10.615", "Ge -4.021 12.041 12.028", "Ge -4.021 14.047 13.444", "Ge -2.014 10.024 14.862", "Ge -2.013 12.030 16.279", "Ge -4.023 6.323 7.873", "Ge 1.997 9.985 9.202", "Ge -2.015 3.968 10.615", "Ge 4.005 8.029 12.029", "Ge -0.008 2.008 13.445", "Ge -2.014 14.037 14.861", "Ge -6.026 8.016 16.278", "Ge -4.023 10.336 7.872", "Ge -2.016 5.972 9.203", "Ge -2.015 7.982 10.615", "Ge -0.008 4.015 12.028", "Ge -0.008 6.021 13.444", "Ge -6.027 10.024 14.862", "Ge 2.000 4.004 16.279", "Ge -4.023 14.349 7.873", "Ge -2.016 9.985 9.202", "Ge -2.015 11.995 10.615", "Ge -0.008 8.028 12.029", "Ge -0.008 10.034 13.445", "Ge 1.999 6.011 14.861", "Ge 2.000 8.016 16.278", "H -0.009 3.816 7.607", "H -0.009 1.657 6.490", "H -0.009 5.671 6.490", "H -0.009 7.829 7.608", "H -0.009 11.842 7.607", "H -0.010 9.683 6.490", "H -4.023 7.829 7.609", "H -4.023 5.671 6.490", "H -4.023 11.842 7.607", "H -4.022 9.683 6.490", "H -4.022 13.697 6.490", "H -4.022 15.855 7.609", "Ge 4.007 8.013 17.695", "Ge -0.006 1.992 19.113", "Ge -2.012 14.030 20.533", "Ge -6.025 8.010 21.951", "Ge -0.004 12.016 23.364", "Ge -4.020 5.995 24.779", "Ge 2.005 10.008 26.214", "Ge -2.015 3.991 27.634", "Ge 4.012 7.991 29.042", "Ge -0.006 4.001 17.697", "Ge -0.005 6.007 19.115", "Ge -6.025 10.015 20.530", "Ge 2.002 3.993 21.948", "Ge -4.018 8.008 23.370", "Ge -4.016 10.014 24.791", "Ge -2.015 5.986 26.195", "Ge -2.008 7.992 27.604", "Ge -0.007 3.997 29.054", "Ge -0.006 8.013 17.695", "Ge -0.006 10.018 19.112", "Ge 2.002 6.003 20.533", "Ge 2.002 8.009 21.952", "Ge -4.016 12.016 23.364", "Ge -4.017 14.020 24.781", "Ge -2.005 10.013 26.206", "Ge -2.007 12.021 27.626", "Ge -0.004 7.971 29.019", "Ge -0.006 12.027 17.696", "Ge -4.019 6.007 19.115", "Ge 2.001 10.015 20.531", "Ge -2.011 3.995 21.947", "Ge 4.009 8.007 23.371", "Ge -0.004 1.989 24.791", "Ge -2.012 14.021 26.199", "Ge -6.027 8.002 27.614", "Ge -0.009 12.015 29.057", "Ge -4.019 8.013 17.695", "Ge -4.019 10.018 19.112", "Ge -2.012 6.004 20.533", "Ge -2.011 8.010 21.952", "Ge -0.005 3.990 23.364", "Ge -0.004 5.993 24.784", "Ge -6.023 10.017 26.211", "Ge 2.006 3.995 27.638", "Ge -4.014 8.003 29.014", "Ge -4.019 12.027 17.697", "Ge -4.019 14.033 19.115", "Ge -2.012 10.014 20.529", "Ge -2.011 12.018 21.946", "Ge -0.004 8.005 23.371", "Ge 0.001 10.013 24.789", "Ge 2.005 5.987 26.198", "Ge 2.009 7.986 27.616", "Ge -4.007 12.021 29.054", "Ge -0.020 1.976 30.447", "Ge -5.981 6.020 31.908", "Ge -6.015 8.050 33.327", "Ge -0.013 11.961 34.782", "Ge -4.295 5.973 36.172", "Ge -1.816 1.876 37.840", "Ge 0.000 5.997 30.492", "Ge -6.027 9.998 31.840", "Ge -6.007 11.979 33.268", "Ge -4.068 8.074 34.838", "Ge -3.822 10.128 36.246", "Ge -2.167 6.204 37.384", "Ge -0.022 9.964 30.426", "Ge 2.025 6.001 31.905", "Ge 2.021 8.021 33.322", "Ge -3.917 11.963 34.593", "Ge -4.030 13.965 35.965", "Ge -1.166 8.301 38.161", "Ge -4.007 6.020 30.454", "Ge 1.968 9.983 31.846", "Ge -2.085 3.965 33.241", "Ge 0.014 0.045 34.764", "Ge 0.035 2.073 36.198", "Ge -2.310 13.768 37.717", "Ge -4.012 9.995 30.443", "Ge -2.026 6.021 31.903", "Ge -2.036 7.996 33.390", "Ge -0.072 3.906 34.573", "Ge -0.089 5.893 35.972", "Ge -5.953 10.775 37.420", "Ge -3.991 14.025 30.488", "Ge -2.009 9.947 31.865", "Ge -1.929 11.966 33.230", "Ge 0.026 8.032 34.758", "Ge 0.092 9.961 36.354", "Ge 1.981 5.259 37.132", "Ni 3.136 8.635 39.662", "Ru -2.175 3.023 40.068", "Ge -6.571 7.955 39.102", "Ge 0.200 2.434 40.809", "Ni -6.176 7.189 42.465", "Ni 0.633 1.543 43.153", "Ge 3.528 7.812 41.948", "Ge -1.712 2.194 43.678", "Ni -3.259 5.538 39.700", "Ni -4.488 7.987 40.329", "Ge -0.979 4.920 39.198", "Ge -2.248 7.294 40.896", "Ni -0.581 3.911 42.468", "Ni -1.795 6.357 43.160", "Ge -2.874 4.593 41.880", "Ge -4.096 7.057 43.652", "Ni -5.802 10.192 39.695", "Ni 1.066 4.729 40.368", "Ge -3.560 9.879 39.155", "Ge -4.645 12.095 40.714", "Ni -2.955 8.854 42.465", "Ni -4.153 11.217 43.071", "Ge -5.313 9.444 41.941", "Ge 1.513 3.788 43.641", "Ni -0.094 7.089 39.865", "Ni -1.319 9.512 40.275", "Ge 2.124 6.570 39.168", "Ge 1.039 8.832 40.898", "Ni 2.643 5.521 42.467", "Ni 1.445 7.966 43.167", "Ge 0.311 6.172 42.031", "Ge -0.894 8.649 43.670", "Ni -2.510 12.134 39.535", "Ni -3.824 14.344 40.335", "Ge -0.309 11.443 39.058", "Ge -5.386 5.775 40.782", "Ni 0.217 10.399 42.433", "Ni -0.950 12.815 43.084", "Ge -2.098 11.112 41.813", "Ge -3.289 13.451 43.630", "Ni -1.892 10.414 37.683", "Ni 3.069 8.711 45.289", "Ni -2.158 3.095 45.936", "Ge -6.626 8.062 44.741", "Ge 0.189 2.437 46.477", "Ni -6.179 7.177 48.082", "Ni 3.071 8.728 50.903", "Ni -2.140 3.107 51.549", "Ni 0.642 1.550 48.737", "Ge -6.626 8.063 50.345", "Ge 3.520 7.825 47.539", "Ge -1.700 2.213 49.290", "Ge 0.185 2.465 52.121", "Ni -6.194 7.193 53.686", "Ni 0.628 1.575 54.348", "Ge 3.508 7.854 53.140", "Ge -1.709 2.236 54.894", "Ni -3.355 5.527 45.271", "Ni -4.534 7.943 45.920", "Ge -1.020 4.836 44.734", "Ge -2.210 7.271 46.471", "Ni -0.571 3.960 48.079", "Ni -3.347 5.520 50.901", "Ni -4.550 7.923 51.549", "Ni -1.763 6.371 48.732", "Ge -1.011 4.852 50.340", "Ge -2.908 4.629 47.530", "Ge -4.100 7.037 49.289", "Ge -2.222 7.282 52.121", "Ni -0.576 3.983 53.686", "Ni -1.780 6.391 54.348", "Ge -2.913 4.644 53.140", "Ge -4.117 7.052 54.894", "Ni -5.757 10.333 45.273", "Ni 1.063 4.694 45.924", "Ge -3.409 9.707 44.710", "Ge -4.613 12.074 46.475", "Ni -2.965 8.788 48.082", "Ni -5.756 10.334 50.901", "Ni 1.064 4.711 51.548", "Ni -4.174 11.188 48.742", "Ge -3.414 9.668 50.345", "Ge -5.304 9.443 47.538", "Ge 1.509 3.820 49.288", "Ge -4.631 12.096 52.121", "Ni -2.984 8.799 53.686", "Ni -4.188 11.206 54.348", "Ge -5.321 9.460 53.140", "Ge 1.501 3.841 54.894", "Ni -0.138 7.119 45.264", "Ni -1.337 9.536 45.937", "Ge 2.210 6.432 44.734", "Ge 0.991 8.863 46.478", "Ni 2.646 5.565 48.080", "Ni -0.138 7.121 50.902", "Ni -1.336 9.527 51.553", "Ni 1.443 7.966 48.740", "Ge 2.202 6.454 50.345", "Ge 0.310 6.223 47.528", "Ge -0.892 8.641 49.293", "Ge 0.988 8.887 52.121", "Ni 2.635 5.588 53.686", "Ni 1.431 7.996 54.348", "Ge 0.297 6.249 53.140", "Ge -0.906 8.657 54.894", "Ni -2.537 11.954 45.264", "Ni -3.740 14.334 45.924", "Ge -0.213 11.288 44.701", "Ge -5.416 5.667 46.475", "Ni 0.239 10.387 48.084", "Ni -2.546 11.938 50.902", "Ni -3.747 14.344 51.547", "Ni -0.964 12.796 48.741", "Ge -0.206 11.275 50.343", "Ge -2.098 11.056 47.535", "Ge -3.303 13.456 49.291", "Ge -5.432 5.675 52.121", "Ni 0.227 10.404 53.686", "Ni -0.977 12.812 54.348", "Ge -2.110 11.065 53.140", "Ge -3.314 13.473 54.894"]}, "notes_on_the_results": {"warnings": ["In r²SCAN the Fermi level of the clean and doped cells lies at or past a band edge of Ge. Carriers then limit the shift, which depends on the method's gap and the slab's thickness.", "In HSE06 the Fermi level of the clean and doped cells lies at or past a band edge of Ge. Carriers then limit the shift, which depends on the method's gap and the slab's thickness."]}, "run_times": ["r²SCAN relaxation in our DFT code, 23 runs (265 to 266 atoms): 701 to 1,449 s each on 32 vCPUs (AMD EPYC).", "search of the dopant's sites with the learned potential PET-MAD (265 atoms): 1,238 s on 16 vCPUs (AMD EPYC).", "r²SCAN single point in our DFT code, 8 runs (2 to 265 atoms): 5 to 625 s each on 16 vCPUs (AMD EPYC).", "r²SCAN single point in our DFT code, 8 runs (265 atoms): 443 to 618 s each on 32 vCPUs (AMD EPYC).", "run in our DFT code that needed a larger machine (265 atoms): 785 s on 32 vCPUs (AMD EPYC).", "r²SCAN single point in our DFT code (265 atoms): 924 s on 60 vCPUs (Intel Xeon).", "HSE06 single point in our DFT code, 6 runs (265 atoms): 619 to 1,645 s each on 60 vCPUs (AMD EPYC, Intel Xeon).", "r²SCAN band edges of a bulk crystal in our DFT code, 2 runs (2 atoms): 6 to 7 s each on 16 vCPUs (AMD EPYC).", "HSE06 band edges of a bulk crystal in our DFT code (2 atoms): 9 s on 16 vCPUs (AMD EPYC)."]}